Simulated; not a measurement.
{"formula": "Ba3Fe2HfO9", "space_group": "P-3m1", "property": "orbital make-up of the electronic states", "method": {"name": "r²SCAN+U (U = 2.5 eV on Fe), with Löwdin's projections of the states", "program": "our DFT code", "known_error": "In our tests on eleven compounds of Cr to Ni, VASP's U, which acts on other orbitals than our DFT code's, gave the d states 1 to 9 points more of the valence edge, in one made the lowest empty state another band's, and moved the d states' centre up by up to 0.4 eV and the anion's p down by up to 0.6 in the five where those were compared, while another choice of orbitals often changes a share by 10 to 60% of itself."}, "notes": ["Our DFT code projects the states on free atoms' orbitals, made orthogonal by Löwdin's method, and our own script averages over energy, so counts and shares are approximate.", "A shell's centre is the mean energy of the middle 80% of its filled states, over all its element's atoms, and its marks are the means around their 10% and 90% points. Its count includes its share of the bonds, so a formally empty shell has one too.", "What a shell has below the lowest energy that is counted, as in the 2s bands of N, O and F, is left out, so its count can be short.", "Energies are from the Fermi level, and states are counted down to −12 eV, or −17 for Ba 5p. A shell may have gaps between its marks, so its centre is a mean and needn't be a level. Weight in a distant band can pull a mark far out, and the centre too.", "The U lowers the filled states of the shell that it acts on and raises the empty ones, so these figures depend on its size.", "Densities of states are of both spins, and are converged to about 5%, except beside narrow peaks and in dips. Those at the Fermi level are averaged over about 0.1 eV, so beside a steep edge they take in its tail.", "The rest of the states lies in shells that aren't named, such as most elements' outer s, or in no orbital, as between the atoms. Most metals' empty p shells aren't projected on, so their neighbours' counts and shares take in part of that weight.", "The empty d shell of Ba is projected on for the shares, and not for the counts.", "The d shell of Ba is wide enough to take in part of the neighbours' states, so its weight at the Fermi level can be too high.", "These states are calculated without spin–orbit coupling, which would split Ba 5p and Hf 5d.", "The remaining notes are on the crystal's structure and ground state.", "r²SCAN+U can choose the wrong magnetic order, or give one to a crystal that really has none."], "caution": "The crystal's structure or ground state is in some doubt; see the notes after the results.", "values": {"filled_shells": {"Ba 5p": {"electrons_per_atom": 5.9, "centre_eV": -10.13, "lower_mark_eV": -10.5, "upper_mark_eV": -8.3}, "Fe 3d": {"electrons_per_atom": 5.6, "centre_eV": -5.74, "lower_mark_eV": -6.7, "upper_mark_eV": -2.1}, "Hf 5d": {"electrons_per_atom": 1.9, "centre_eV": -3.05, "lower_mark_eV": -6.7, "upper_mark_eV": -1.6}, "O 2p": {"electrons_per_atom": 5.1, "centre_eV": -2.02, "lower_mark_eV": -4.7, "upper_mark_eV": -0.5}}, "states_at_the_fermi_level_per_eV_per_atom": 0.093, "mean_states_per_eV_per_atom_in_ranges_from_the_fermi_level": {"−1.5 to 0 eV": 0.97, "−0.3 to 0 eV": 0.4, "0 to 0.3 eV": 0.056, "0 to 1.5 eV": 0.089}, "shares_at_the_fermi_level_percent": {"O 2p": 85, "Fe 3d": 10, "Hf 5d": 1, "Ba 5d": 1, "the rest": 4}, "states_at_the_fermi_level_per_eV_per_atom_of_its_element": {"Ba 5d": 0.002, "Fe 3d": 0.07, "Hf 5d": 0.012, "O 2p": 0.13}}, "structure": {"cell": {"a": 5.7, "c": 6.978}, "sites": [["Ba", "1a", 0, 0, 0], ["Ba", "2d", "1/3", "2/3", 0.3255], ["Fe", "2d", "1/3", "2/3", 0.8343], ["Hf", "1b", 0, 0, 0.5], ["O", "3e", 0.5, 0, 0], ["O", "6i", 0.1711, 0.8289, 0.673]], "relaxed_in": "r²SCAN+U (U = 2.5 eV on Fe)", "starting_structure": "a calculated one from the Alexandria database"}, "ground_state": {"method": "r²SCAN+U", "program": "our DFT code", "energy_above_hull_meV_per_atom": 46, "magnetic_order": "ferromagnetic"}, "notes_on_the_results": {"notes": ["Within 1.5 eV of the Fermi level the density of states, per eV and atom and averaged over about 0.1 eV, is highest (1.40) at −1.05 eV. It stays above half of that from −1.98 to −0.33 eV, which reaches beyond those 1.5 eV. Within 1.5 eV of the Fermi level it is lowest (0.000) at the upper end of that range.", "The remaining notes are on the crystal's structure and ground state.", "The Fe ions lie on a symmetry axis and, by a rough count from the net moment, may have their d level partly filled, and no run started from a Jahn–Teller distortion that alternates from ion to ion. So r²SCAN+U could have missed a gap that needs such a distortion, or an order of the orbitals or charges.", "The electrons with a U may settle in several states, and this is the lowest that a search found in this cell.", "The crystal comes out as a metal with its U, which suits insulators: a U favours moments, and an order of charges or orbitals that would open a gap can be missed."]}, "run_times": {"this_property": ["Our DFT code, r²SCAN+U single point with density of states, 2 runs (15 atoms, 245 k-points, 1,690-point k-mesh for the density of states, spin-polarised): 44 to 57 s each on 16 vCPUs (AMD EPYC).", "Of these, the runs added for the analysis of the shells (methods run: r²SCAN+U) used 15 vCPU-minutes.", "Of these, the runs added for the analysis of the Fermi level (methods run: r²SCAN+U) used 12 vCPU-minutes.", "A calculation may also rest on runs that weren't added for it."]}}